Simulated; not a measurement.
{"formula": "Ta3W", "space_group": "Cm", "property": "Bader charges", "method": {"name": "r²SCAN, with Bader's analysis of the density", "program": "our DFT code", "known_error": "In our tests on over 100 crystals, our DFT code's and VASP's mean charges of an element differed by 0.01 e in the median, and by about 0.3 e at most, in perchlorates, where our DFT code's match a calculation with all the electrons."}, "notes": ["Sites are numbered by element in the order of the structure's list, and are given only where an element's atoms differ by 0.05 e or more.", "A Bader charge is not an oxidation state: in a salt it's usually smaller, and in an alloy it also counts how the atoms share the space.", "Our own script averages the atoms' charges, and gives any maximum of the density on a bond between two like atoms of a non-metal or metalloid to those atoms.", "Electrons between the atoms, as in an electride, count as an atom's unless the density has a maximum there.", "The values leave out spin–orbit coupling."], "caution": "The crystal's structure or ground state is in some doubt; see the notes after the results.", "values": {"mean_charges_e": {"Ta": 0.25, "W": -0.74}, "charges_of_unlike_sites_e": {"Ta1": 0.29, "Ta2": 0.26, "Ta3": 0.13, "Ta4": 0.32, "Ta5": 0.2, "Ta6": 0.16, "Ta7": 0.29, "Ta8": 0.32, "W1": -0.85, "W2": -0.6, "W3": -0.74, "W4": -0.76}, "mean_basin_volumes_Å3": {"Ta": 16.7, "W": 19.6}}, "structure": {"cell": {"a": 9.255, "b": 9.223, "c": 6.526, "beta": 90.08}, "sites": [["Ta", "2a", 0, 0, 0], ["Ta", "2a", 0.0004, 0, 0.4955], ["Ta", "2a", 0.2547, 0, 0.75], ["Ta", "2a", 0.5046, 0, 0.495], ["Ta", "4b", 0.0021, 0.253, 0.2446], ["Ta", "4b", 0.0021, 0.2533, 0.7502], ["Ta", "4b", 0.2524, 0.2527, 0.495], ["Ta", "4b", 0.2522, 0.2526, 0.9997], ["W", "2a", 0.2537, 0, 0.2456], ["W", "2a", 0.5038, 0, 0.9991], ["W", "2a", 0.7506, 0, 0.2452], ["W", "2a", 0.7509, 0, 0.7489]], "relaxed_in": "r²SCAN", "starting_structure": "a calculated one from the Alexandria database"}, "ground_state": {"method": "r²SCAN", "program": "our DFT code", "energy_above_hull_meV_per_atom": 30, "magnetic_order": "none"}, "notes_on_the_results": {"notes": ["The remaining notes are on the crystal's structure and ground state.", "The crystal lies 30 meV per atom above another structure of this formula, one from Alexandria in space group Immm."]}, "run_times": {"this_property": ["Our DFT code, r²SCAN single point with Bader charges (16 atoms, 320 k-points): 59 s on 16 vCPUs (AMD EPYC)."]}}